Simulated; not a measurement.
{"formula": "Sr2CrTaO6", "space_group": "I4/m", "property": "dielectric response", "method": {"name": "r²SCAN+U (U = 1 eV on Cr) finite displacements for the vibrations and the Born charges, by forces and Berry phases, and HSE06 perturbation theory for the electronic permittivity, at 0 K, in its magnetic order", "program": "dft", "known_error": "In our tests of this method on magnetic insulators in which HSE06 gave a value, most of them with a U, the electronic permittivity was typically 5% from the measured one (12 crystals, whose mean errors reached 10%), and the static one typically 7% (15, many measured at room temperature, whose mean errors reached 21%)."}, "notes": ["Perturbation theory here doesn't take r²SCAN with spin, so the electronic permittivity is HSE06's, on the same structure.", "The indices and the reflectance, at normal incidence, hold well below the gap and above the vibrations, and the polarisability is by Clausius and Mossotti's relation. A single permittivity is a mean over directions, and the single index and the reflectance follow from the mean electronic permittivity. The principal indices are listed lowest first, and the birefringence is their spread.", "Tensors have x along a and y in the plane of a and b, and a Born tensor is that of the atom at its site's listed position, with a row for each direction of the field. An element's sites are numbered in the structure's order.", "The listed frequencies are harmonic, at Γ and transverse, with each degenerate set given once. Stability away from Γ wasn't calculated.", "The values leave out spin–orbit coupling.", "The remaining notes are on the crystal's structure and ground state.", "In our tests on oxides, the gap in r²SCAN with a U missed measured ones by 0.5 eV on average, and was about as often too wide as too narrow.", "r²SCAN+U can choose the wrong magnetic order, or give one to a crystal that really has none."], "structure": {"cell": {"a": 5.565, "c": 7.926}, "sites": [["Sr", "4d", 0, 0.5, 0.25], ["Cr", "2a", 0, 0, 0], ["Ta", "2b", 0, 0, 0.5], ["O", "4e", 0, 0, 0.2503], ["O", "8h", 0.2222, 0.2785, 0]], "relaxed_in": "r²SCAN+U (U = 1 eV on Cr)", "starting_structure": "a calculated one from the Open Quantum Materials Database"}, "values": {"static_permittivity": 21.4, "electronic_permittivity": 4.43, "ionic_permittivity": 17.0, "refractive_index": 2.11, "principal_refractive_indices": [2.102, 2.102, 2.113], "birefringence": 0.01, "reflectance_below_the_gap": 0.127, "electronic_polarisability_Å3_per_formula_unit": 15.6, "static_permittivity_tensor": [[22.1, 0, 0], [0, 22.1, 0], [0, 0, 20.0]], "electronic_permittivity_tensor": [[4.42, 0, 0], [0, 4.42, 0], [0, 0, 4.46]], "born_charges_e": [{"site": "Sr", "mean": 2.55, "tensor": [[2.52, -0.03, 0], [0.03, 2.52, 0], [0, 0, 2.6]]}, {"site": "Cr", "mean": 3.87, "tensor": [[3.88, 0.11, 0], [-0.11, 3.88, 0], [0, 0, 3.83]]}, {"site": "Ta", "mean": 7.13, "tensor": [[7.14, -0.27, 0], [0.27, 7.14, 0], [0, 0, 7.13]]}, {"site": "O1", "mean": -2.67, "tensor": [[-1.7, -0.01, 0], [0.01, -1.7, 0], [0, 0, -4.61]]}, {"site": "O2", "mean": -2.69, "tensor": [[-3.31, -1.38, 0], [-1.5, -3.02, 0], [0, 0, -1.74]]}], "infrared_active_frequencies_cm-1": [136, 149, 276, 281, 285, 368, 368, 584, 588], "permittivity_that_each_adds": [4.27, 1.45, 3.89, 0.87, 2.25, 0.82, 1.43, 1.35, 0.66], "other_optical_frequencies_cm-1": [34, 137, 141, 143, 297, 430, 431, 643, 643, 854], "highest_polar_longitudinal_frequency_cm-1": 781}, "ground_state": {"method": "r²SCAN+U", "program": "dft", "energy_above_hull_meV_per_atom": 0, "magnetic_order": "antiferromagnetic"}, "notes_on_the_results": {"notes": ["Of the 17.0 that the ions add to the mean permittivity, 4.27 comes from the vibration at 136 cm⁻¹ (kinetic energy 65% Sr, 17% Ta and 14% O), 3.89 from that at 276 cm⁻¹ (66% O and 31% Ta) and 2.25 from that at 285 cm⁻¹ (53% O and 41% Ta). The polar vibrations' mean frequency, weighted by what each adds and taken over inverse squares, is 204 cm⁻¹.", "The lowest optical vibration's kinetic energy is 98% O, and the highest one's 100% O.", "The structure's symmetry forbids piezoelectricity.", "For comparison, the crystal was relaxed again and calculated wholly in PBEsol, with a U of 2.8 eV on Cr. Its volume there is 1.4% smaller. Its gap on the k-mesh is then 2.45 eV. That gives a mean electronic permittivity of 5.32 and a static one of 22.4, with the lowest vibration at 22 cm⁻¹. That relaxation, and any run in PBEsol with phonons or Berry phases, count in this record's times, but not in its values."]}, "run_times": {"this_property": ["r²SCAN+U finite-difference Γ-point phonons with their ground state (20 atoms, 36 k-points, spin-polarised): 88 s on 16 vCPUs (AMD EPYC).", "r²SCAN+U single point with Berry-phase polarisation, 10 runs (20 atoms, 48 k-points, spin-polarised): 11 to 40 s each on 4 vCPUs, summing to 3.1 min.", "r²SCAN+U single point with Berry-phase polarisation, 4 runs (20 atoms, 48 k-points, spin-polarised): 14 to 16 s each on 16 vCPUs (AMD EPYC), summing to 61 s.", "HSE06 single point (20 atoms, 18 k-points, spin-polarised): 12 s on 16 vCPUs (AMD EPYC).", "HSE06 DFPT permittivity and Born charges with their ground state (20 atoms, 18 k-points, further k-points of its own for the field's response, spin-polarised): 2.0 min on 32 vCPUs (AMD EPYC).", "PBEsol+U single point, 2 runs (20 atoms, spin-polarised): 5 s (36 k-points) and 21 s (150 k-points) on 4 vCPUs (AMD EPYC).", "PBEsol+U relaxation (20 atoms, 36 k-points, spin-polarised, 5 steps): 9 s on 16 vCPUs (AMD EPYC).", "PBEsol+U single point with band energies, 2 runs (20 atoms, 150 k-points, spin-polarised): 11 s (bands at 6 k-points) and 16 s (bands at 55 k-points) on 16 vCPUs (AMD EPYC).", "PBEsol+U DFPT Γ-point phonons, permittivity and Born charges with their ground state (20 atoms, 64 k-points, further k-points of its own for the field's response, spin-polarised): 2.1 min on 16 vCPUs (AMD EPYC).", "Together these used 2.7 vCPU-hours."]}}